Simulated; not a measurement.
{"formula": "BaZnS2", "space_group": "Pnma", "property": "spin–orbit splittings at the band edges", "method": {"name": "r²SCAN with spin–orbit coupling", "program": "dft", "known_error": "In our tests on 11 semiconductors with no atom heavier than tellurium, r²SCAN's split-off energies were typically 5% under the measured ones (in Carrier and Wei, arXiv:cond-mat/0403409), while its gaps are usually too narrow, and its spin splittings have had only one test against measurement (Sakano et al., arXiv:1205.3005)."}, "notes": ["The bands, and so the gap, were made self-consistent with spin–orbit coupling, with no atom moved.", "The crystal has an inversion, which with time reversal keeps every level twofold, so no band's spins are split.", "The remaining notes are on the crystal's structure and ground state.", "The gap in r²SCAN+rVV10 is typically 20 to 30% too narrow, by our tests."], "values": {"r²SCAN_gap_without_the_coupling_eV": 2.22, "r²SCAN_gap_with_the_coupling_eV": 2.22, "valence_top_at": "Γ", "conduction_bottom_at": "Γ", "valence_spin_splitting_meV": 0, "valence_spin_splitting_coefficient_α_eV_Å": 0, "conduction_spin_splitting_meV": 0, "conduction_spin_splitting_coefficient_α_eV_Å": 0}, "structure": {"cell": {"a": 7.008, "b": 4.023, "c": 13.862}, "sites": [["Ba", "4c", 0.2316, 0.25, 0.1272], ["Zn", "4c", 0.2569, 0.25, 0.8617], ["S", "4c", 0.0125, 0.25, 0.7454], ["S", "4c", 0.2553, 0.25, 0.4494]], "relaxed_in": "r²SCAN+rVV10", "starting_structure": "a calculated one from the Open Quantum Materials Database"}, "ground_state": {"method": "r²SCAN+rVV10", "program": "dft", "energy_above_hull_meV_per_atom": 27, "magnetic_order": "none"}, "notes_on_the_results": {"notes": ["Without the coupling, neither edge is a threefold level that lies clear of the other bands, so no split-off energy is given."]}, "run_times": {"this_property": ["r²SCAN single point, 2 runs (16 atoms): 10 s (24 k-points) and 19 s (96 k-points) on 4 vCPUs (AMD EPYC).", "r²SCAN single point with band energies (16 atoms, 24 k-points, bands at 72 k-points): 12 s on 16 vCPUs (AMD EPYC).", "r²SCAN single point with band energies (16 atoms, 24 k-points, bands at 5 k-points): 10 s on 4 vCPUs (AMD EPYC).", "r²SCAN+SOC single point with band energies (16 atoms, 24 k-points, with a search for the band edges over many further k-points): 24 s on 16 vCPUs (AMD EPYC).", "Together these used 12 vCPU-minutes."]}}